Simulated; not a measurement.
{"formula": "CrMoO4", "space_group": "Cmmm", "property": "lattice thermal conductivity", "of": {"temperature_K": 300}, "method": {"name": "harmonic phonons by finite displacements in r²SCAN+U", "program": "Our DFT code for the forces and phonopy 4.13 for the interpolation, with our own scripts for the force constants and sums", "known_error": "In our tests of r²SCAN, 11 of 136 crystals with a measured structure had an imaginary mode, and in 7 crystals whose lowest mode was at 20i to 73i cm⁻¹, VASP's lay within 9 cm⁻¹ of it."}, "notes": ["Wavevectors q are in the reciprocal axes of the conventional cell.", "The remaining notes are on the crystal's structure and ground state.", "The gap in r²SCAN+U may be too narrow, but a U on Mo or W can also open a gap in a crystal that is really a metal.", "r²SCAN+U can choose the wrong magnetic order, or give one to a crystal that really has none."], "caution": "Some of these results are doubtful; see the notes after them.", "values": {"conductivity_W_per_m_K": null}, "structure": {"cell": {"a": 6.363, "b": 6.484, "c": 3.079}, "sites": [["Cr", "2a", 0, 0, 0], ["Mo", "2c", 0.5, 0, 0.5], ["O", "4h", 0.1997, 0, 0.5], ["O", "4i", 0, 0.3033, 0]], "relaxed_in": "r²SCAN+U (U = 1 eV on Cr and 2.7 eV on Mo)", "starting_structure": "a calculated one from the Materials Project"}, "ground_state": {"method": "r²SCAN+U", "program": "our DFT code", "energy_above_hull_meV_per_atom": 0, "magnetic_order": "ferromagnetic"}, "notes_on_the_results": {"notes": ["No conductivity was calculated, since the Boltzmann equation needs every phonon to be real.", "With so small a gap the electrons are smeared by 0.15 eV, as a metal's are, which can put some of them across it.", "There are imaginary modes at 1 of the 9 wavevectors that were calculated. The lowest calculated mode is 44i cm⁻¹ at the zone-boundary point q = (1, 0, 0). It has 88% of its kinetic energy on Mo and 11% on O, and moves the atoms mostly along c. Mo moves furthest. So the crystal would distort at 0 K, unless zero-point motion prevents it. Heat can make such a structure stable, which harmonic phonons can't show.", "The remaining notes are on the crystal's structure and ground state.", "A U works against bonds between atoms of Mo or W, and favours moments in their place. In this crystal, atoms of Mo or W have moments, and their polyhedra share edges or faces. Not all such neighbours really bond. But if these do, their moments, their couplings and the gap may be false, and a form with shorter bonds may be more stable. An oxide may also seem much more stable than it is: of 36 with such moments, the U lowered the energy above the hull in 28, and by over 100 meV per atom in 11."]}, "run_times": {"this_property": ["Our DFT code, r²SCAN+U single point, 43 runs (spin-polarised): from 13 s (6 atoms, 1,536 k-points) to 2.5 min (24 atoms, 384 k-points) on 16 vCPUs (AMD EPYC), summing to 52 min.", "phonopy, phonon spectrum and thermal properties from given force constants (6 atoms): 2 s on 4 vCPUs (AMD EPYC).", "phonopy, phonon density of states from given force constants (6 atoms): 2 s on 4 vCPUs (AMD EPYC).", "Together these used 14 vCPU-hours."]}}